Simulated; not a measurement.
{"formula": "BCl3", "space_group": "P6_3/m", "property": "band gap under pressure", "method": {"name": "r²SCAN+rVV10, from cells of slightly less and more volume with the shape and atoms relaxed, at 0 K", "program": "dft", "known_error": "In our tests of r²SCAN on nine mostly stiff crystals without moments, the gap's dE/d ln V was on average 1.0 eV from the measured one and its dE/dP 7 meV per GPa, though a soft crystal's error per GPa can be many times that."}, "notes": ["Its molecules, chains or layers are only weakly bound to one another, so the modulus, and any slope per GPa, is rough.", "The remaining notes are on the crystal's structure and ground state.", "In a crystal of molecules, the gap in r²SCAN+rVV10 was typically 35 to 45% narrower than by G₀W₀ in our tests."], "caution": "Some of these results are doubtful; see the notes after them.", "values": {"gap_slope_with_pressure_meV_per_GPa": -234, "gap_slope_with_log_volume_eV": 1.89, "least_direct_gap_slope_with_log_volume_eV": 0.82, "hydrostatic_bulk_modulus_GPa": 8.1}, "structure": {"cell": {"a": 6.003, "c": 6.356}, "sites": [["B", "2c", "1/3", "2/3", 0.25], ["Cl", "6h", 0.0523, 0.3686, 0.25]], "relaxed_in": "r²SCAN+rVV10", "starting_structure": "a measured one from the Crystallography Open Database"}, "ground_state": {"method": "r²SCAN+rVV10", "program": "dft", "energy_above_hull_meV_per_atom": 0, "band_gap_eV": 4.94, "magnetic_order": "none"}, "notes_on_the_results": {"notes": ["With 2% less and more volume (steps of 0.02 in ln V), and the shape and atoms relaxed, the pressure changes by +0.17 and −0.15 GPa, which is a bulk modulus of 8.1 GPa. Each 1% of volume changes a by 0.30% and c by 0.41%.", "The r²SCAN+rVV10 gap changes by −39 meV when squeezed and by +37 meV when stretched, so dE/d ln V is 1.89 eV and dE/dP is −233.6 meV per GPa.", "The least direct gap changes by −17 meV when squeezed and by +16 meV when stretched, so its dE/d ln V is 0.82 eV and its dE/dP is −101.5 meV per GPa.", "A slope of under 1 eV in the volume is within the method's error, so even its sign is unsure.", "The remaining notes are on the crystal's structure and ground state.", "Its volume ends 5% smaller than in the measured structure from which it began. The calculation leaves out thermal and zero-point expansion."]}, "run_times": {"this_property": ["r²SCAN+rVV10 relaxation in a fixed cell, 5 runs (8 atoms, 6×6×6 k-mesh): from 5 s to 6 s (both of those: 1 step) on 16 vCPUs (AMD EPYC), summing to 28 s.", "r²SCAN+rVV10 single point with band energies, 3 runs (8 atoms, 4×4×4 k-mesh, bands at 49 k-points): 7 to 8 s each on 4 vCPUs (AMD EPYC), summing to 22 s.", "Together these used 8.9 vCPU-minutes."]}}